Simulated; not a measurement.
{"formula": "VFeIrGa", "space_group": "F-43m", "property": "magnetocrystalline anisotropy and orbital moments", "method": {"name": "r²SCAN with spin–orbit coupling, in the projected form, by second variation, summed by tetrahedra", "program": "dft", "known_error": "On 20 ferromagnetic metals in our tests, given their measured structures and orders, it had the measured easy direction for 16 and the anisotropy constant within a factor of two for 10, but another order can reverse its sign. r²SCAN has no unique form for spins that can tilt. On 60 random magnets with small cells, in the DFT code but with smearing, older PAW data and coarser k-meshes, the spin–orbit part in its multicollinear form, which we trust less, differed from the projected form's by a median of 21%, and had the other sign for 6. In the projected form, second variation came within 10% of self-consistent runs for 56 of the 58 of those that had both."}, "notes": ["With so heavy an element, second variation can be a third off a self-consistent result.", "The anisotropy is for 0 K, and includes the dipolar energy. We haven't tested the orbital moments against measurements.", "The remaining notes are on the crystal's structure and ground state.", "r²SCAN puts the magnetic metals Cr, Fe and Co too low in energy beside many of their compounds, so one that has been made can seem unstable, most of all where that element is among its competing phases.", "r²SCAN can give a metal moments that are too large, or that the real one lacks, and can choose the wrong order."], "caution": "The crystal's structure or ground state is in some doubt; see the notes after the results.", "structure": {"cell": {"a": 5.95}, "sites": [["V", "4a", 0, 0, 0], ["Fe", "4c", 0.25, 0.25, 0.25], ["Ir", "4d", 0.75, 0.75, 0.75], ["Ga", "4b", 0.5, 0.5, 0.5]], "relaxed_in": "r²SCAN", "starting_structure": "a calculated one from the Open Quantum Materials Database"}, "values": {"anisotropy_constant_MJ_per_m3": -4.12, "anisotropy_energy_meV_per_magnetic_atom": -1.4, "easy_plane_at_right_angles_to": "c", "direction_is_clear_of_the_k_point_error": true, "orbital_moments_μB": {"spins along c": {"Fe": 0.043, "Ir": 0.025}, "spins along a": {"Fe": 0.03, "Ir": 0.006}}}, "ground_state": {"method": "r²SCAN", "program": "dft", "energy_above_hull_meV_per_atom": 14, "magnetic_order": "antiferromagnetic"}, "notes_on_the_results": {"notes": ["In the calculated order, spins are opposed in 2/3 of the Fe–Fe pairs at 4.21 Å and in none at 5.95 Å. The real crystal's pattern can be another.", "Spin–orbit coupling is added to the collinear state by second variation. In r²SCAN the spin moments within atomic spheres are Fe ±2.43, Ir ±0.09 μB.", "The spins lie in the plane at right angles to c. Along c they cost 1.35 meV per magnetic atom more, so K = −4.12 MJ/m³, to within about 0.12 from the k-points and how they are summed. The order has less symmetry than the crystal, and this is for the domain whose spins are reversed by the shortest step along [011] and kept by that along [110].", "In meV per magnetic atom, the energy along a less that along c is made of −1.40 from spin–orbit coupling in second variation with smearing, +0.06 from removing the smearing and −0.02 from the dipolar fields between the atoms (without a sample's shape). Half the change in each element's spin–orbit energy is V −0.01, Fe +0.42, Ir −1.64, Ga +0.00. That splits what two elements cause together equally between them, and would add up to the first part if second order were exact.", "Orbital moments are means over a site's atoms, projected on orthogonalised (Löwdin) atomic orbitals, in second variation, and positive where parallel to the atom's spin.", "The dipolar part is summed over the spin density of the run without spin–orbit coupling. It leaves out each atom's field on itself, taking an atom to be all the points that lie nearest to it.", "In its projected form, r²SCAN sees the spin density only along the direction that is being tested, so a tilt of the spins away from that direction has no exchange field.", "The finest k-mesh has 3,456 points. The directions' energies are summed on it by tetrahedra, which have no smearing but converge more slowly with the k-mesh. The density, the spin and orbital moments and the elements' shares have a Gaussian smearing of 0.1 eV. The PAW data and the cutoff, of 627 eV, are the defaults of the DFT code.", "The remaining notes are on the crystal's structure and ground state.", "In its magnetic order, a distortion strains the crystal by up to 2.2%, which is averaged out in the structure that is given."]}, "run_times": {"this_property": ["r²SCAN single point (8 atoms, 432 k-points, spin-polarised): 40 s on 4 vCPUs (Intel Xeon).", "NumPy and SciPy, dipolar sum over the spin density: 4 s on 4 vCPUs (Intel Xeon).", "r²SCAN single point with force-theorem magnetic anisotropy, continued from the converged state (8 atoms, 432 k-points, 3,456-point k-mesh for the non-self-consistent bands, spin-polarised): 5.3 min on 4 vCPUs (Intel Xeon).", "Together these used 24 vCPU-minutes."]}}